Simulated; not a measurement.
{"film": "Mo", "face": "Mo(110)", "precursor": "Mo(PhEt)2", "co_reactants": ["O3", "H2"], "abbreviations": {"PhEt": "ethylbenzene, C8H10"}, "about": "A calculated cycle of thermal atomic layer deposition (ALD), in growth on one face of the film itself, so it says nothing of nucleation on another material. Its values are calculated, and use a measurement only where they say so. The precursor and the process may never have been tried, and volatility wasn't calculated. * marks an adsorbed species, (g) a gas and (s) a solid. Formulas show which atoms are joined, and no multiple bonds.", "caveat": "In rev-vdW-DF2's tests of this slab with Cl, CO and an adatom, a finer k-mesh than the energies' moved an energy of adsorption by up to 0.03 eV (1.5%), a wider cell (where the site was the same) by 0.02 eV (0.8%), and more held layers by 0.02 eV (0.9%), where the percentages are of those energies' mean size. ", "series": ["Thermal ALD on Mo(110) with O3 and then H2, in which the metal's precursor changes", "Thermal ALD on Mo(110) from Mo(PhEt)2, in which the co-reactant changes", "Thermal ALD from Mo(PhEt)2 and O3 and then H2, in which the film or its face changes"], "conditions": "Mo(PhEt)2 at 10 Pa for 2 s, then O3 at 100 Pa for 10 s, then H2 at 100 Pa for 10 s, each followed by 5 s in vacuum.", "method": {"slab": "The slab was cut from the crystal at rev-vdW-DF2's lattice (a = 3.149 Å), and is 6.7 Å thick, with its lowest 50% of atoms held.", "dft": "Plane-wave PAW DFT in our DFT code. Each adsorbed fragment and each step was calculated alone on a slab about 11 to 14 Å wide. Learned potentials proposed poses and paths, and rev-vdW-DF2 gave the structures and the adsorbates' harmonic vibrations. r²SCAN+rVV10, optB88-vdW and RPBE are single points on those. optB88-vdW is close kin to rev-vdW-DF2, so their agreement shows little. RPBE has no dispersion, and can leave a molecule unbound on those structures, which acts as a false barrier to its landing, so its kinetics means little for bulky precursors.", "network": "The steps were listed by rule: the loss of each ligand, the scissions of small fragments, chosen transfers of H and of ligands, and the ways to volatile products. A step outside that list may be faster. A metal complex or silane that any of our cycles doses is taken only in the pose in which it lands, even where a step makes it on the face. Some have a form that is lower by 0.2 to about 2 eV, so such a step can be far too slow. A larger ligand breaks down only by the one or two routes that a rough search with the learned potential PET-MAD found easiest, and takes H in one order. That choice matters: for one Ru precursor, adding other cycles' carbon fragments cut the growth 7 to 600 times, and the precursor's own deposition thousands of times.", "rates": "Harmonic transition-state theory, on the adsorbates' own modes less a saddle's lowest, with those under 50 cm⁻¹ raised to that, and ideal gases with their full entropy. There's no tunnelling, and equivalent paths count once. Diffusion and a molecule's landing in its adsorbed state are assumed to have no barrier. An atom joins or leaves a solid, with no barrier, as a bare adatom. On a flat face a lone one usually lies well above the solid, so the last ligand may leave more easily at a real step or island. A metal atom can also do so with one of the face's O, as at a kink, and in a further run with one halogen. Either can give etching, which may or may not be real. Where DFT's layers of a compound film's own elements, or of Al or Zn, gather into islands, atoms also pass straight between those and the solids, which can speed etching as well as growth, though a step's values are a lone adatom's. Other atoms first have to leave theirs.", "simulation": "Our own mean-field rate equations, with 15 sites a nm² and nothing fitted to measurements, ran from the clean face for up to 100 cycles. Residues can go on building up for thousands, so even a growth that isn't marked as still changing may later fall, or stop. By-products never return, one with a metal, Si or B but no C or H leaves no faster than its vapour pressure in that functional allows (where it isn't also a reactant, and the calculated solids and 100 Pa of O2 can make it up; RPBE's is often many powers of ten above the others', and can give false etching), and the face keeps its structure. In a cycle, residues stay on top and block the face, and a solid that their chemical potentials favour is only noted. The precursor was also run by itself, on the steps that all its cycles on this face share, and once more with its metal's carbides, nitrides, oxides and phosphides free to grow and one atomic layer of the film within reach. Any carbon of its own can also become graphite, with no barrier, in a third such run, and in no other. In those three its own O, and its N except on a nitride, are crowded as its other fragments are. No other solid has a surface of its own, so the model can miss the growth of an oxide that ends a real window. The cycles ended sooner only where they repeated exactly, or were very slow to integrate. Any others are marked as still changing if their deposit varied by over 5% plus 0.005 atoms a nm² in the last 30, unless they swing. A swing's mean can depend on the time steps. Bare foreign adatoms that are under 1e-20 a site name no solid, unless the face also holds islands of them, or bare carbon chains.", "crowding": "A fragment's binding weakens as in DFT's layers of it, or of one with the same two or more atoms other than H, and steeply beyond the densest, which a small cell can make too sharp for a large ligand. Any other, and NH3, is raised by the layer's spreading pressure times its van der Waals footprint, and if it's volatile by at most its binding. Any attraction in DFT's layers is left out, unless single atoms gather into islands. A gas with a calculated vapour pressure counts as volatile above 1e-4 Pa, a sharp switch that can itself start or stop the growth. Only this cycle's own layers lend their curves, so another cycle on this face may crowd the same fragment differently. A molecule that may lie on top of the layer takes almost no room, so one that evaporates slowly can pile up past a layer. A metal complex's saddle is raised as its reactants are, and any other by the mean of its two sides. There are no hydrogen bonds between unlike species, so NH3 and H2O are hindered too much. In 5678 of our rev-vdW-DF2 calculations of a fragment or a saddle in a layer of another, made after this rule was chosen, the mean rise was 0.52 eV, and 0.80 eV by this rule, whose mean error was 0.50 eV (77% of the rises' mean size). 40% of those layers were of O, CO, Cl or F, and 75% on pure metals. A full layer can jam, since a step's products need their whole size in it, which can give a false lack of growth. Growth can be very sensitive to those sizes: making one residue 7% smaller cut one cycle's a hundredfold, and giving fragments that differ only in H their own sizes, in place of one, moved some onsets by over 200 K, in several functionals alike. The model also assumes that H crowds only H, that bare metal atoms crowd only each other, that a co-reactant's own O, N, halogen, Si, B, Al or Zn species crowd only each other (but for O beside a halide or oxide precursor), and that all the rest crowd each other. In DFT's layers those groups do crowd each other. The assumption stands in for a real layer's defects and for reactions on top of it, so the groups' amounts can add up to more than a real face holds. One further run has a single group. Where a layer was calculated in two cells, and its lone fragment binds more strongly in the wider one than in the narrower, that gain is left out, as is any smaller repulsion."}, "checks_against_measurements": ["This model missed our pass mark against published processes (70% of each outcome right, and temperatures within 50 K, better than guessing their median and 75% in order). So did an earlier version, whose cases guided its changes. It ran at its own doses, on flat faces, and is fitted to no case, but wasn't built blind to any. Growth counted, self-limited or not, at any temperature that the paper tried, unless one foreign solid stayed favoured. The figures are rev-vdW-DF2's. Its new cases are too few for a pass. Of 6 processes that grew the metal, it grew it in 3, but all of those are just old cases with one more dose. In 6 that grew an oxide or a nitride, it grew no metal, but nothing else either. For 7 precursors, its temperatures of decomposition were a mean 219 K from the published ones (42% of the absolute temperature; +162 K with its sign), or 120 K (23%; +40 K) if their carbon can become graphite, against 85 K for guessing their median. Many of the published ones are only upper bounds, and one is disputed. On the old cases, which are no test of the changes, it grew the metal in 19 of the 24 that did (RPBE in 4, and rev-vdW-DF2 in 2 if every adsorbate crowds every other), and wrongly in 3 of the 11 that didn't. It was off by 78 K (16%; +58 K) in 18 lowest reported temperatures of growth, against 47 K for guessing, and by 267 K (50%; +255 K) in 8 of decomposition, or 126 K (24%; +37 K) with graphite, against 86 K. Temperatures outside 50 to 650 °C count as those ends, and without graphite 9 of the 15 precursors didn't decompose below 650 °C. Most of the processes that grew the metal burn the ligands of Ru, Rh or Ir, and none confirms the model's growth from a chloride, or of a silicide or an aluminide.", "Against the tabulated enthalpies of 26 whole reactions of 12 precursors (halides, carbonyls and RuO₄), for each molecule of precursor, the mean absolute error was 1.57 eV (47% of the mean size) in rev-vdW-DF2, 1.59 (47%) in r²SCAN+rVV10, 1.94 (57%) in optB88-vdW and 1.76 (52%) in RPBE. Every one was too far uphill in every method, so the methods' spread doesn't show this error. VASP repeated three of them in all but RPBE, and was a further 0.05 to 0.36 eV uphill (2% to 13% of the error). In rev-vdW-DF2, 93 differences between them of over 0.3 eV (5.1 on average) were 15% off, and 95% had the right sign. So rev-vdW-DF2 missed our pass mark (0.5 eV and 15%). For 3 that burn two precursors' ligands, the mean absolute error was 5.53 eV (8.9% of the mean size) in rev-vdW-DF2, 4.46 (7.1%) in r²SCAN+rVV10, 5.67 (9.1%) in optB88-vdW and 4.88 (7.8%) in RPBE. So rev-vdW-DF2 missed our pass mark (the same).", "Against 15 barriers of small molecules on Ru, Rh, Ir and NiAl, derived from measurements (three are those of functionals that match molecular beams, one of them RPBE), the mean absolute error was 0.41 eV (46% of the mean size) in rev-vdW-DF2, 0.50 (55%) in r²SCAN+rVV10, 0.35 (39%) in optB88-vdW and 0.16 (18%) in RPBE. On average rev-vdW-DF2 put the 7 from the gas 0.56 eV (77%) too low, the 5 splittings on the surface 0.29 eV (31%) too low and the 3 recombinations 0.28 eV (22%) too high. In rev-vdW-DF2, 29 differences between them of over 0.2 eV (0.87 on average) were 58% off, and 86% had the right sign. So rev-vdW-DF2 missed our pass mark (0.2 eV and 25%, with differences under 50% off and 85% right in sign). RPBE met it. Trends between faces are barely tested. No measured case had a halogen, a precursor or a large ligand, or was on Mo or a silicide.", "Against 9 binding energies of H, O and small molecules on Ru, Rh and Ir, derived from measurements, the mean absolute error was 0.33 eV (29% of the mean size) in rev-vdW-DF2, 0.49 (43%) in r²SCAN+rVV10, 0.33 (29%) in optB88-vdW and 0.29 (25%) in RPBE. In rev-vdW-DF2, all of them were too strong. RPBE's error is mostly that of NH₃ and two alkanes, which it binds too weakly or not at all. In rev-vdW-DF2, 7 differences between them of over 0.2 eV (0.61 on average) were 25% off, and 100% had the right sign. So rev-vdW-DF2 missed our pass mark (0.2 eV and 25%, with differences under 50% off and 85% right in sign). Trends between faces are barely tested. No measured case had a halogen, a precursor or a large ligand, or was on Mo or a compound."], "this_network": {"fragments": 87, "steps": {"with a saddle": 143, "with no saddle on their lowest proposed path": 1, "with an estimated top": 5, "dropped, since a fragment of theirs falls apart by itself": 1}, "layers": 11}, "how_steps_are_given": "Each functional's list is the reaction energy and the barrier (electronic, in eV), and log10 of the rate constant per second at 200, 300 and 400 °C. All are for the bare face, and count from reactants that lie apart, so crowding changes them. A rate is the constant times each reactant's coverage, and a landing's is for one site at its dose's pressure. The bonds and the prefactor are rev-vdW-DF2's, and the prefactor goes with the electronic barrier at 300 °C. The lists of fastest steps rank only scissions, chosen transfers and desorption, and not additions or most other reverse steps, which may be faster.", "cycle": {"simulation": "rev-vdW-DF2's at 375 °C", "outcome": "self-limited growth", "its last cycle's balance for each Mo atom, to two figures, without traces but with side reactions, which an endless supply of gas can make huge": "Mo(PhEt)2(g) + 1.4e+07 O3(g) → Mo(s) + 0.3 cyclo[C(CCH)CHCHCHCHCH](g) + 14 CO2(g) + 7.9 H2(g) + 2.1e+07 O2(g) + 1.1 H2O(g)", "doubt": "For its gases to leave at 375 °C, the model's crowding has to weaken their binding: cyclo[C(CCH)CHCHCHCHCH]'s by at least 3.0 eV. On a real face they may stay, or react in another way.", "route": "One closed route along that cycle's net flows, for one unit of Mo. Others run beside it, so its net reaction needn't be the balance. On balance this route takes up no H2.", "net": {"reaction": "Mo(PhEt)2(g) + 32/3 O3(g) → Mo(s) + 16 CO2(g) + 10 H2(g)", "electronic energy, and free energy at 200, 300 and 400 °C with each gas at 1 bar, in eV": {"rev-vdW-DF2": [-76.22, -86.26, -88.08, -89.91], "r²SCAN+rVV10": [-80.03, -90.07, -91.89, -93.72], "optB88-vdW": [-77.18, -87.22, -89.04, -90.87], "RPBE": [-77.83, -87.87, -89.69, -91.52]}, "agreement": "The functionals agree on the sign at 300 °C, where they differ by up to 3.81 eV, or 4% of its mean size.", "by_other_methods": {"about": "Enthalpy at 298 K, partly from measurement. The gases and the solid's free atoms are in each method, in Gaussians, with rev-vdW-DF2's vibrations. The atoms condense by their elements' measured enthalpies of sublimation (CRC Handbook, 2000), and a compound forms from its elements in rev-vdW-DF2. It has no spin–orbit coupling, whose lowering of a heavy atom would put deposition further downhill. No rate or simulation uses it. Against the tabulated enthalpies of 12 reductions of gaseous halides and oxides by H₂, the mean absolute error was 0.46 eV (20% of the mean size) in ωB97M-V, 0.55 (23%) in ωB97M(2) and 0.35 (15%) in CCSD(T). So ωB97M-V missed our pass mark (0.5 eV and 15%). On the 26 reactions by which the slabs' methods were checked, the mean absolute error was 0.72 eV (21% of the mean size) in ωB97M-V, 0.85 (25%) in ωB97M(2) and 0.32 (9.4%) in CCSD(T). On the 3 that burn ligands, the mean absolute error was 1.68 eV (2.7% of the mean size) in ωB97M-V, 1.68 (2.7%) in ωB97M(2) and 0.32 (2.1%) in CCSD(T) (on the 1 that gave a value). No scored case had Rh or Ir.", "enthalpy_at_25_°C_eV": {"CCSD(T)": -83.45, "ωB97M-V": -86.15, "ωB97M(2)": -85.48}}}, "doses": [{"dose": "Mo(PhEt)2", "sum": "Mo(PhEt)2(g) → Mo(s) + 10 H2(g) + 8 C2*", "steps": [{"step": "Mo(PhEt)2(g) → Mo(PhEt)2*", "rev-vdW-DF2": [-2.2, 0.0, 3.7, 3.6, 3.6], "r²SCAN+rVV10": [-2.51, 0.0, 3.7, 3.6, 3.6], "optB88-vdW": [-2.11, 0.0, 3.7, 3.6, 3.6], "RPBE": [0.21, 0.21, -3.6, -3.2, -2.9]}, {"step": "Mo(PhEt)2* → Mo(cyclo[C(CHCH3)CHCHCHCHCH])(PhEt)* + H*", "rev-vdW-DF2": [-3.53, 0.38, 10.5, 11.1, 11.5], "r²SCAN+rVV10": [-3.86, 0.4, 10.4, 10.9, 11.4], "optB88-vdW": [-3.21, 0.44, 9.9, 10.5, 11.0], "RPBE": [-2.18, 0.46, 9.7, 10.4, 10.9], "bonds_at_the_saddle": "C–H 1.47 Å", "log10_prefactor": 14.4}, {"step": "Mo(cyclo[C(CHCH3)CHCHCHCHCH])(PhEt)* → Mo(PhEt)* + cyclo[C(CHCH3)CHCHCHCHCH]*", "rev-vdW-DF2": [-0.51, 0.75, 4.5, 6.1, 7.2], "r²SCAN+rVV10": [-0.55, 0.85, 3.5, 5.2, 6.5], "optB88-vdW": [-0.59, 0.53, 6.9, 8.1, 8.9], "RPBE": [-0.69, 0.08, 11.6, 12.0, 12.2], "bonds_at_the_saddle": "Mo–C 2.95 Å", "log10_prefactor": 12.7}, {"step": "Mo(PhEt)* → Mo(cyclo[C(CHCH3)CHCHCHCHCH])* + H*", "rev-vdW-DF2": [-0.53, 0.46, 9.0, 9.6, 10.1], "r²SCAN+rVV10": [-0.67, 0.41, 9.6, 10.1, 10.5], "optB88-vdW": [-0.4, 0.55, 8.1, 8.9, 9.4], "RPBE": [-0.12, 0.72, 6.2, 7.3, 8.1], "bonds_at_the_saddle": "C–H 1.44 Å", "log10_prefactor": 13.7}, {"step": "Mo(cyclo[C(CHCH3)CHCHCHCHCH])* → Mo* + cyclo[C(CHCH3)CHCHCHCHCH]*", "rev-vdW-DF2": [-0.16, 0.58, 7.0, 8.1, 8.9], "r²SCAN+rVV10": [-0.16, 0.63, 6.5, 7.7, 8.5], "optB88-vdW": [-0.22, 0.49, 8.0, 8.9, 9.6], "RPBE": [-0.3, 0.49, 8.0, 8.9, 9.6], "bonds_at_the_saddle": "Mo–C 2.98 Å", "log10_prefactor": 13.2}, {"step": "cyclo[C(CHCH3)CHCHCHCHCH]* → cyclo[C(CHCH2)CHCHCHCHCH]* + H*", "times": "2", "rev-vdW-DF2": [-0.69, 0.33, 10.6, 11.0, 11.3], "r²SCAN+rVV10": [-0.75, 0.36, 10.3, 10.8, 11.1], "optB88-vdW": [-0.66, 0.39, 9.9, 10.5, 10.8], "RPBE": [-0.6, 0.41, 9.8, 10.3, 10.7], "bonds_at_the_saddle": "C–H 1.52 Å", "log10_prefactor": 13.9}, {"step": "cyclo[C(CHCH2)CHCHCHCHCH]* → cyclo[C(CHCH)CHCHCHCHCH]* + H*", "times": "2", "rev-vdW-DF2": [-0.29, 0.62, 7.9, 8.8, 9.5], "r²SCAN+rVV10": [-0.33, 0.67, 7.3, 8.4, 9.1], "optB88-vdW": [-0.23, 0.65, 7.5, 8.5, 9.3], "RPBE": [-0.22, 0.66, 7.4, 8.5, 9.2], "bonds_at_the_saddle": "C–H 1.67 Å", "log10_prefactor": 14.3}, {"step": "cyclo[C(CHCH)CHCHCHCHCH]* → cyclo[C(CCH)CHCHCHCHCH]* + H*", "times": "2", "rev-vdW-DF2": [-0.64, 0.48, 9.3, 10.0, 10.5], "r²SCAN+rVV10": [-0.74, 0.46, 9.4, 10.1, 10.6], "optB88-vdW": [-0.57, 0.56, 8.5, 9.3, 9.9], "RPBE": [-0.62, 0.51, 8.9, 9.7, 10.2], "bonds_at_the_saddle": "C–H 1.48 Å", "log10_prefactor": 14.2}, {"step": "cyclo[C(CCH)CHCHCHCHCH]* → cyclo[C(CCH)CCHCHCHCH]* + H*", "times": "2", "rev-vdW-DF2": [0.17, 1.01, 3.8, 5.4, 6.6], "r²SCAN+rVV10": [0.15, 1.07, 3.1, 4.9, 6.1], "optB88-vdW": [0.18, 1.07, 3.1, 4.9, 6.1], "RPBE": [0.2, 1.06, 3.2, 4.9, 6.2], "bonds_at_the_saddle": "C–H 1.57 Å", "log10_prefactor": 14.3}, {"step": "cyclo[C(CCH)CCHCHCHCH]* → cyclo[C(C)CCHCHCHCH]* + CH*", "times": "2", "rev-vdW-DF2": [-0.04, 1.12, 1.8, 3.8, 5.2], "r²SCAN+rVV10": [-0.11, 1.16, 1.3, 3.4, 4.8], "optB88-vdW": [-0.08, 1.12, 1.8, 3.8, 5.2], "RPBE": [-0.06, 1.15, 1.5, 3.5, 5.0], "bonds_at_the_saddle": "C–C 2.04 Å", "log10_prefactor": 13.6}, {"step": "cyclo[C(C)CCHCHCHCH]* → CCHCHCHCHCC*", "times": "2", "rev-vdW-DF2": [-0.69, 0.92, 3.9, 5.6, 6.7], "r²SCAN+rVV10": [-0.86, 0.89, 4.2, 5.8, 6.9], "optB88-vdW": [-0.68, 0.97, 3.3, 5.1, 6.3], "RPBE": [-0.73, 0.92, 3.9, 5.5, 6.7], "bonds_at_the_saddle": "C–C 1.89 Å", "log10_prefactor": 13.6}, {"step": "CCHCHCHCHCC* → CCHCHCCHCC* + H*", "times": "2", "rev-vdW-DF2": [-0.28, 0.6, 8.3, 9.2, 9.9], "r²SCAN+rVV10": [-0.36, 0.61, 8.2, 9.1, 9.8], "optB88-vdW": [-0.27, 0.66, 7.6, 8.6, 9.4], "RPBE": [-0.26, 0.65, 7.7, 8.8, 9.5], "bonds_at_the_saddle": "C–H 1.61 Å", "log10_prefactor": 14.4}, {"step": "CCHCHCCHCC* → CHCCHCC* + CHC*", "times": "2", "rev-vdW-DF2": [-0.62, 0.95, 4.0, 5.6, 6.7], "r²SCAN+rVV10": [-0.67, 0.96, 3.9, 5.5, 6.6], "optB88-vdW": [-0.53, 1.09, 2.5, 4.4, 5.7], "RPBE": [-0.6, 1.09, 2.5, 4.3, 5.6], "bonds_at_the_saddle": "C–C 1.80 Å", "log10_prefactor": 13.9}, {"step": "CHCCHCC* → CHCCH* + C2*", "times": "2", "rev-vdW-DF2": [-0.47, 0.92, 3.7, 5.3, 6.5], "r²SCAN+rVV10": [-0.61, 0.87, 4.2, 5.7, 6.8], "optB88-vdW": [-0.46, 0.97, 3.2, 4.9, 6.1], "RPBE": [-0.43, 1.02, 2.7, 4.5, 5.7], "bonds_at_the_saddle": "C–C 2.06 Å", "log10_prefactor": 13.4}, {"step": "CHCCH* → CHC* + CH*", "times": "2", "rev-vdW-DF2": [-0.78, 0.51, 7.9, 8.9, 9.5], "r²SCAN+rVV10": [-0.92, 0.51, 8.0, 8.9, 9.6], "optB88-vdW": [-0.83, 0.51, 8.0, 9.0, 9.6], "RPBE": [-0.83, 0.5, 8.1, 9.0, 9.6], "bonds_at_the_saddle": "C–C 1.96 Å", "log10_prefactor": 13.4}, {"step": "CHC* → C2* + H*", "times": "4", "rev-vdW-DF2": [-0.15, 1.0, 3.8, 5.5, 6.6], "r²SCAN+rVV10": [-0.21, 1.02, 3.6, 5.3, 6.5], "optB88-vdW": [-0.14, 1.05, 3.3, 5.1, 6.3], "RPBE": [-0.1, 1.05, 3.3, 5.0, 6.3], "bonds_at_the_saddle": "C–H 1.39 Å", "log10_prefactor": 14.3}, {"step": "CH* → C* + H*", "times": "4", "rev-vdW-DF2": [-0.01, 1.11, 2.3, 4.2, 5.5], "r²SCAN+rVV10": [-0.03, 1.18, 1.5, 3.5, 4.9], "optB88-vdW": [0.04, 1.17, 1.6, 3.6, 5.0], "RPBE": [0.16, 1.24, 0.9, 3.0, 4.5], "bonds_at_the_saddle": "C–H 1.53 Å", "log10_prefactor": 13.9}, {"step": "2 C* → C2*", "times": "2", "rev-vdW-DF2": [-0.13, 1.65, -4.3, -1.3, 0.9], "r²SCAN+rVV10": [-0.1, 1.72, -5.0, -1.9, 0.4], "optB88-vdW": [-0.21, 1.57, -3.5, -0.6, 1.4], "RPBE": [-0.35, 1.39, -1.5, 1.1, 2.8], "bonds_at_the_saddle": "C–C 2.06 Å", "log10_prefactor": 13.2}, {"step": "2 H* → H2*, with no saddle by assumption", "times": "10", "note": "Many starts of H2* fell apart as they relaxed on the learned potential PET-MAD, so the simulation lets it split and rejoin with no saddle, beside any path that has one. DFT didn't test that.", "reaction_energy_eV": {"rev-vdW-DF2": 1.01, "r²SCAN+rVV10": 1.13, "optB88-vdW": 0.99, "RPBE": 0.95}}, {"step": "H2* → H2(g)", "times": "10", "rev-vdW-DF2": [0.4, 0.4, 10.5, 11.1, 11.6], "r²SCAN+rVV10": [0.49, 0.49, 9.5, 10.3, 10.9], "optB88-vdW": [0.35, 0.35, 11.0, 11.6, 11.9], "RPBE": [0.21, 0.21, 12.6, 12.8, 13.0], "log10_prefactor": 14.7}, {"step": "Mo* → Mo(s)", "reaction_energy_eV": {"rev-vdW-DF2": -1.12, "r²SCAN+rVV10": -1.18, "optB88-vdW": -1.03, "RPBE": -0.99}}]}, {"dose": "O3", "sum": "32/3 O3(g) + 8 C2* → 16 CO2(g)", "steps": [{"step": "O3(g) → 3 O*", "times": "32/3", "note": "No minimum was found for O3*, whose pieces stand for it.", "rev-vdW-DF2": [-14.06, 0.0, 5.1, 5.0, 5.0], "r²SCAN+rVV10": [-15.0, 0.0, 5.1, 5.0, 5.0], "optB88-vdW": [-14.25, 0.0, 5.1, 5.0, 5.0], "RPBE": [-12.78, 0.0, 5.1, 5.0, 5.0]}, {"step": "C2* + O* → CCO*", "times": "8", "rev-vdW-DF2": [2.17, 2.7, -15.2, -10.2, -6.7], "r²SCAN+rVV10": [2.36, 2.87, -17.0, -11.7, -8.0], "optB88-vdW": [2.22, 2.74, -15.7, -10.6, -7.0], "RPBE": [1.98, 2.7, -15.2, -10.2, -6.7], "bonds_at_the_saddle": "C–O 1.58 Å", "log10_prefactor": 13.5}, {"step": "CCO* → CO* + C*", "times": "8", "rev-vdW-DF2": [-0.3, 0.84, 4.9, 6.4, 7.5], "r²SCAN+rVV10": [-0.37, 0.89, 4.4, 6.1, 7.2], "optB88-vdW": [-0.3, 0.79, 5.4, 6.9, 7.9], "RPBE": [-0.23, 0.64, 7.0, 8.2, 9.1], "bonds_at_the_saddle": "C–C 1.78 Å", "log10_prefactor": 13.9}, {"step": "C* + O* → CO*", "times": "8", "rev-vdW-DF2": [1.73, 2.56, -13.8, -9.0, -5.7], "r²SCAN+rVV10": [1.88, 2.79, -16.1, -11.0, -7.4], "optB88-vdW": [1.71, 2.54, -13.5, -8.8, -5.5], "RPBE": [1.4, 2.42, -12.3, -7.8, -4.7], "bonds_at_the_saddle": "C–O 1.88 Å", "log10_prefactor": 13.5}, {"step": "CO* + O* → CO2*", "times": "16", "rev-vdW-DF2": [1.47, 1.74, -5.9, -2.7, -0.4], "r²SCAN+rVV10": [1.56, 1.86, -7.2, -3.8, -1.3], "optB88-vdW": [1.51, 1.76, -6.1, -2.8, -0.5], "RPBE": [1.58, 1.77, -6.2, -2.9, -0.6], "bonds_at_the_saddle": "C–O 1.66 Å", "log10_prefactor": 12.6}, {"step": "CO2* → CO2(g)", "times": "16", "rev-vdW-DF2": [1.55, 1.55, 0.1, 3.0, 5.0], "r²SCAN+rVV10": [1.77, 1.77, -2.2, 1.0, 3.3], "optB88-vdW": [1.54, 1.54, 0.2, 3.1, 5.1], "RPBE": [0.58, 0.58, 10.5, 11.6, 12.3], "log10_prefactor": 16.7}]}]}, "competing_reactions": {"fastest_steps_of_each_reactant_and_ligand": {"Mo(PhEt)2*": [{"step": "Mo(PhEt)2* → Mo(cyclo[C(CHCH3)CHCHCHCHCH])(PhEt)* + H*", "values": "as above"}, {"step": "Mo(PhEt)2* → Mo(PhEt)* + PhEt*", "note": "Its top isn't a converged saddle, but is held where a learned potential's was.", "rev-vdW-DF2": [-3.34, 1.6, 3.4, 4.7], "r²SCAN+rVV10": [-3.56, 1.04, 2.1, 3.8, 5.1], "optB88-vdW": [-3.21, 1.09, 1.4, 3.3, 4.6], "RPBE": [-2.56, 1.12, 1.1, 3.1, 4.4], "log10_prefactor": 12.9}, {"step": "Mo(PhEt)2* + O* → Mo(cyclo[C(CHCH3)CHCHCHCHCH])(PhEt)* + OH*", "rev-vdW-DF2": [-2.42, 1.31, 0.2, 2.4, 4.0], "r²SCAN+rVV10": [-2.69, 1.37, -0.5, 1.9, 3.6], "optB88-vdW": [-2.09, 1.42, -0.9, 1.5, 3.2], "RPBE": [-1.07, 1.42, -0.9, 1.5, 3.2], "bonds_at_the_saddle": "C–H 1.47 Å, H–O 1.20 Å", "log10_prefactor": 14.0}, {"step": "Mo(PhEt)2* → Mo(PhEt)2(g)", "rev-vdW-DF2": [2.2, 2.2, -5.5, -1.3, 1.5], "r²SCAN+rVV10": [2.51, 2.51, -8.9, -4.1, -0.8], "optB88-vdW": [2.11, 2.11, -4.5, -0.5, 2.2], "RPBE": [-0.21, 0.0, 13.0, 13.1, 13.1], "log10_prefactor": 18.0}], "H2*": [{"step": "H2* → 2 H*", "rev-vdW-DF2": [-1.01, 0.07, 12.9, 12.9, 13.0], "r²SCAN+rVV10": [-1.13, 0.05, 13.0, 13.1, 13.1], "optB88-vdW": [-0.99, 0.09, 12.7, 12.8, 12.8], "RPBE": [-0.95, 0.07, 12.9, 12.9, 12.9], "bonds_at_the_saddle": "H–H 1.02 Å", "log10_prefactor": 13.5}, {"step": "H2* → H2(g)", "values": "as above"}], "PhEt*": [{"step": "PhEt* → cyclo[C(CHCH3)CHCHCHCHCH]* + H*", "rev-vdW-DF2": [-0.7, 0.19, 11.7, 11.8, 12.0], "r²SCAN+rVV10": [-0.85, 0.17, 11.9, 12.0, 12.1], "optB88-vdW": [-0.59, 0.24, 11.2, 11.4, 11.6], "RPBE": [-0.3, 0.37, 9.7, 10.3, 10.6], "bonds_at_the_saddle": "C–H 1.47 Å", "log10_prefactor": 13.5}, {"step": "PhEt* + O* → cyclo[C(CHCH3)CHCHCHCHCH]* + OH*", "rev-vdW-DF2": [0.41, 1.22, 0.4, 2.4, 3.9], "r²SCAN+rVV10": [0.32, 1.23, 0.3, 2.4, 3.8], "optB88-vdW": [0.53, 1.3, -0.5, 1.7, 3.3], "RPBE": [0.8, 1.5, -2.6, 0.0, 1.8], "bonds_at_the_saddle": "C–H 1.48 Å, H–O 1.20 Å", "log10_prefactor": 13.1}, {"step": "PhEt* → PhEt(g)", "rev-vdW-DF2": [2.65, 2.65, -10.4, -5.4, -2.0], "r²SCAN+rVV10": [2.95, 2.95, -13.6, -8.0, -4.2], "optB88-vdW": [2.48, 2.48, -8.6, -3.9, -0.7], "RPBE": [0.8, 0.8, 9.3, 10.8, 11.9], "log10_prefactor": 17.9}]}, "the_precursor_alone": {"about": "One dose and purge of the precursor on the clean face at 400 °C, in rev-vdW-DF2's simulation.", "gases_given_off_less_taken_up_per_nm2": {"H2(g)": 9.1, "Mo(PhEt)2(g)": -0.94, "cyclo[C(CCH)CHCHCHCHCH](g)": 0.095}, "left_on_each_nm2": {"C2*": 6.7, "C*": 0.86}, "one_of_its_routes": "Mo(PhEt)2(g) → Mo(s) + 10 H2(g) + 8 C2*", "steps": [{"step": "Mo(PhEt)2(g) → Mo(PhEt)2*", "values": "as above"}, {"step": "Mo(PhEt)2* → Mo(cyclo[C(CHCH3)CHCHCHCHCH])(PhEt)* + H*", "values": "as above"}, {"step": "Mo(cyclo[C(CHCH3)CHCHCHCHCH])(PhEt)* → Mo(PhEt)* + cyclo[C(CHCH3)CHCHCHCHCH]*", "values": "as above"}, {"step": "Mo(PhEt)* → Mo(cyclo[C(CHCH3)CHCHCHCHCH])* + H*", "values": "as above"}, {"step": "Mo(cyclo[C(CHCH3)CHCHCHCHCH])* → Mo* + cyclo[C(CHCH3)CHCHCHCHCH]*", "values": "as above"}, {"step": "cyclo[C(CHCH3)CHCHCHCHCH]* → cyclo[C(CHCH2)CHCHCHCHCH]* + H*", "times": "2", "values": "as above"}, {"step": "cyclo[C(CHCH2)CHCHCHCHCH]* → cyclo[C(CHCH)CHCHCHCHCH]* + H*", "times": "2", "values": "as above"}, {"step": "cyclo[C(CHCH)CHCHCHCHCH]* → cyclo[C(CCH)CHCHCHCHCH]* + H*", "times": "2", "values": "as above"}, {"step": "cyclo[C(CCH)CHCHCHCHCH]* → cyclo[C(CCH)CCHCHCHCH]* + H*", "times": "2", "values": "as above"}, {"step": "cyclo[C(CCH)CCHCHCHCH]* → cyclo[C(C)CCHCHCHCH]* + CH*", "times": "2", "values": "as above"}, {"step": "cyclo[C(C)CCHCHCHCH]* → CCHCHCHCHCC*", "times": "2", "values": "as above"}, {"step": "CCHCHCHCHCC* → CCHCHCCHCC* + H*", "times": "2", "values": "as above"}, {"step": "CCHCHCCHCC* → CHCCHCC* + CHC*", "times": "2", "values": "as above"}, {"step": "CHCCHCC* → CHCCH* + C2*", "times": "2", "values": "as above"}, {"step": "CHCCH* → CHC* + CH*", "times": "2", "values": "as above"}, {"step": "CHC* → C2* + H*", "times": "4", "values": "as above"}, {"step": "CH* → C* + H*", "times": "4", "values": "as above"}, {"step": "2 C* → C2*", "times": "2", "values": "as above"}, {"step": "2 H* → H2*, with no saddle by assumption", "times": "10", "values": "as above"}, {"step": "H2* → H2(g)", "times": "10", "values": "as above"}, {"step": "Mo* → Mo(s)", "values": "as above"}]}, "by_thermodynamics": {"about": "Each reactant's most favourable overall reaction by itself or with the film, whatever its rate, among the calculated solids and this network's gases, by rev-vdW-DF2's free energy at 300 °C.", "Mo(PhEt)2": {"reaction": "31 Mo(s) + Mo(PhEt)2(g) → 16 Mo2C(s) + 10 H2(g)", "electronic energy, and free energy at 200, 300 and 400 °C with each gas at 1 bar, in eV": {"rev-vdW-DF2": [-8.81, -16.41, -17.45, -18.54], "r²SCAN+rVV10": [-7.02, -14.62, -15.66, -16.75], "optB88-vdW": [-8.04, -15.63, -16.67, -17.76], "RPBE": [-4.61, -12.21, -13.25, -14.34]}, "agreement": "The functionals agree on the sign at 300 °C, where they differ by up to 4.20 eV, or 27% of its mean size."}, "O3": {"reaction": "3/2 Mo(s) + O3(g) → 3/2 MoO2(s)", "electronic energy, and free energy at 200, 300 and 400 °C with each gas at 1 bar, in eV": {"rev-vdW-DF2": [-10.72, -9.65, -9.43, -9.23], "r²SCAN+rVV10": [-11.53, -10.45, -10.24, -10.03], "optB88-vdW": [-11.21, -10.13, -9.92, -9.71], "RPBE": [-9.26, -8.18, -7.97, -7.76]}, "agreement": "The functionals agree on the sign at 300 °C, where they differ by up to 2.27 eV, or 24% of its mean size."}, "H2": "none"}, "decomposition_in_the_gas": {"method": "Single points in Gaussian bases in our DFT code, on PBE0-D3(BJ) structures, for the single steps that a search with the learned potential OrbMol-v2 found likeliest. Saddles have transition-state theory's rates, and bonds that break without one a ceiling, from rejoining at every collision. The rates are for 10 Pa of the vapour in 100 Pa of N2, and are forward ones alone, so less is lost where the products rejoin. Surfaces, chains and routes of several steps aren't counted, and can be far faster. Against 5 measured rates of silanes' and aluminium alkyls' eliminations at high pressure, the rates were off by a mean factor of 18.1 in ωB97M-V, 19.8 in PBE0-D3(BJ) and 86.0 in r²SCAN-D4. As free-energy barriers, in ωB97M-V, 8 differences between them of over 0.2 eV (0.68 on average) were 29% off, and 100% had the right sign. So ωB97M-V missed our pass mark (tenfold, with differences under 50% off and 85% right in sign). No transition metal's rate was checked, nor the slowing at low pressure. These rates aren't in the simulation.", "Mo(PhEt)2": {"fastest_at_400_°C": "Mo(PhEt)2 → Mo(cyclo[C(CH2)CHCHCHCHCH])(PhEt) + CH3", "log10 of a ceiling on the calculated channels' forward rate per second at 200, 300 and 400 °C": {"ωB97M-V": [-14.9, -8.8, -4.5], "PBE0-D3(BJ)": [-14.3, -8.4, -4.2], "r²SCAN-D4": [-11.4, -6.0, -2.1], "ωB97M(2)": [-17.5, -11.0, -6.4]}}, "O3": {"fastest_at_400_°C": "O3 → O2 + O", "log10 of a ceiling on the calculated channels' forward rate per second at 200, 300 and 400 °C": {"ωB97M-V": [0.5, 1.8, 2.7], "PBE0-D3(BJ)": [0.5, 1.8, 2.7], "r²SCAN-D4": [-1.4, 0.2, 1.4], "ωB97M(2)": [0.3, 1.6, 2.5], "CCSD(T)": [-1.6, 0.1, 1.3]}}, "H2": {"fastest_at_400_°C": "H2 → 2 H", "log10 of a ceiling on the calculated channels' forward rate per second at 200, 300 and 400 °C": {"ωB97M-V": [-39.8, -31.6, -25.8], "PBE0-D3(BJ)": [-38.0, -30.1, -24.5], "r²SCAN-D4": [-39.4, -31.3, -25.6], "ωB97M(2)": [-39.8, -31.6, -25.8], "CCSD(T)": [-40.2, -31.9, -26.1]}}}}, "simulated_growth": {"about": "Simulated every 25 °C. Growth is the metal's atoms a nm² in the last cycle, and counts from 0.15. It's unlimited, as in chemical vapour deposition, if it's over 30 or if a dose of the precursor by itself still deposits over a quarter as much after 200 to 1,900 s of it, on the shared steps, which lack any traps or routes that this cycle's add. That deposit may then still be changing, by tenfold or more. What one reactant deposits otherwise is named at about that share, and etching is a net loss of the metal. Such rates assume an endless supply of gas. Self-limited growth needn't be saturated, since the cycle may clear the residues that stop a reactant by itself. A window is where growth is self-limited, the metal's share of the deposit is within 9 at.% of the film's, the precursor doesn't go on depositing with its residues, and no foreign solid is named. One is named only if it's favoured at the end of every dose (in unlimited growth, of the precursor's), among the elements and the incomplete set of compounds, nearly all binary, that were calculated. The face also has to hold over one atom a nm² of each of its foreign elements, even if only in whole ligands, so a solid may be favoured within a window too. Of several, the one that gains most for each of its atoms is named, though another may be more stable. All four functionals put every checked deposition from a halide, a carbonyl or RuO4 too far uphill, by about half of its enthalpy's mean size, so a lack of growth, or etching, may be false even where they agree.", "doubt": "The precursor's carbon has no sink in the model's main runs, so any that stays shuts the face, and limits the growth by assumption. A lack of deposition by the precursor alone, or a window's upper end, is therefore no sign that it's stable. In the other limit, if its carbon can also become graphite with no barrier, which may be too easy, the precursor alone first goes on depositing at 200 °C in rev-vdW-DF2. Only bare C atoms and chains become graphite, so any other fragments can jam the face, and delay that by over 100 K. Near or below the simulated amounts of O*, DFT's layers rebuild the face or react, so their saturation is unsure, and a real face may go on reacting. Whether rev-vdW-DF2 has a window rests on which adsorbates are assumed to crowd each other.", "rev-vdW-DF2": {"outcomes": {"50 to 250 °C": "no growth of Mo, with solid MoO2 favoured", "275 to 325 °C": "self-limited growth, with solid MoO2 favoured", "350 to 650 °C": "self-limited growth"}, "°C": [100, 150, 200, 250, 300, 350, 400], "Mo in a cycle": [0, 0, 0, 0, 1.1, 1.1, 0.96], "Mo from the precursor alone, with no sink for its carbon": [0, 0, 0, 0, 0, 0, 0], "Mo from the precursor alone, if its residues can form solids, and its carbon graphite, with no barrier": [0, 0, 0.9, 5.1, 77, 740, 2900], "earlier_cycles_that_did_grow_where_the_last_doesn't,_if_ten_or_more": {"250 °C": 21}, "C left in broken ligands by its first dose": [19, 19, 19, 18, 14, 14, 14], "at_250_°C_where_the_cycles_give_no_growth": {"left_on_each_nm2": {"O*": 14, "MoO(PhEt)*": 1.8}}}, "r²SCAN+rVV10": {"outcomes": {"50 to 250 °C": "no growth of Mo, with solid MoO2 favoured", "275 to 375 °C": "self-limited growth, with solid MoO2 favoured", "400 to 650 °C": "self-limited growth"}, "°C": [100, 150, 200, 250, 300, 350, 400], "Mo in a cycle": [0, 0, 0, 0, 1.2, 1.1, 1.1], "Mo from the precursor alone, with no sink for its carbon": [0, 0, 0, 0, 0, 0, 0], "Mo from the precursor alone, if its residues can form solids, and its carbon graphite, with no barrier": [0, 0, 0.012, 1.3, 8.1, 100, 700], "C left in broken ligands by its first dose": [20, 20, 20, 20, 18, 14, 14], "at_250_°C_where_the_cycles_give_no_growth": {"left_on_each_nm2": {"O*": 15, "H*": 2.1, "MoO(PhEt)*": 1.8}, "most_limiting_step": "H* + O* → OH*, in the dose and purge of H2. Its barrier on the bare face is 1.86 eV. Made ten times faster both ways, it raises the growth a few cycles later from 1.1e-08 to 0.00024, the most of 1 tried that pile up no residue. Over the last 20 of 200 more cycles the mean growth is 0.00025 with that haste, and 2.8e-09 without."}}, "optB88-vdW": {"outcomes": {"50 to 300 °C": "no growth of Mo, with solid MoO2 favoured", "325 to 350 °C": "self-limited growth, with solid MoO2 favoured", "375 to 650 °C": "self-limited growth"}, "°C": [100, 150, 200, 250, 300, 350, 400], "Mo in a cycle": [0, 0, 0, 0, 0, 1.1, 0.98], "Mo from the precursor alone, with no sink for its carbon": [0, 0, 0, 0, 0, 0, 0], "Mo from the precursor alone, if its residues can form solids, and its carbon graphite, with no barrier": [0, 0, 1.1, 6.1, 95, 870, 2900], "earlier_cycles_that_did_grow_where_the_last_doesn't,_if_ten_or_more": {"300 °C": 15}, "C left in broken ligands by its first dose": [19, 19, 19, 16, 14, 14, 14], "at_300_°C_where_the_cycles_give_no_growth": {"left_on_each_nm2": {"O*": 14, "MoO(PhEt)*": 1.8}, "most_limiting_step": "2 OH* → H2O* + O*, in the dose and purge of H2. Its barrier on the bare face is 0.58 eV. Made ten times faster both ways, it raises the growth a few cycles later from 1.5e-07 to 0.74, the most of 2 tried that pile up no residue. Over the last 20 of 200 more cycles the mean growth is 1.1 with that haste, and 1.5e-07 without."}}, "RPBE": {"outcomes": {"50 to 375 °C": "no growth of Mo, with solid Mo4O11 favoured", "400 to 650 °C": "no growth of Mo"}, "°C": [100, 150, 200, 250, 300, 350, 400], "Mo in a cycle": [0, 0, 0, 0, 0, 0, 0], "Mo from the precursor alone, with no sink for its carbon": [0, 0, 0, 0, 0, 0, 0], "Mo from the precursor alone, if its residues can form solids, and its carbon graphite, with no barrier": [0, 0, 0, 0, 0, 0, 0], "C left in broken ligands by its first dose": [0, 0, 0, 0, 0, 0, 0], "at_400_°C_where_the_cycles_give_no_growth": {"left_on_each_nm2": {"O*": 14}, "most_limiting_step": "Mo(PhEt)2* → Mo(cyclo[C(CHCH3)CHCHCHCHCH])(PhEt)* + H*, in the dose and purge of Mo(PhEt)2. Its barrier on the bare face is 0.46 eV. Made ten times faster both ways, it raises the growth a few cycles later from 0.00022 to 0.0021, the most of 31 tried that pile up no residue. Over the last 20 of 200 more cycles the mean growth is 0.0021 with that haste, and 0.00022 without."}}, "rev-vdW-DF2, if every adsorbate crowds every other": {"50 to 100 °C": "no growth of Mo, with solid MoO2 favoured", "125 to 225 °C": "no growth of Mo, with solid C favoured", "250 °C": "no growth of Mo, with solid MoO2 favoured", "275 °C": "no growth of Mo, with solid C favoured", "300 to 575 °C": "no growth of Mo, with solid MoO2 favoured", "600 to 650 °C": "no growth of Mo, with solid MoO2 favoured; the precursor by itself deposits more if its residues can form MoC"}}, "one_simulated_cycle": {"about": "Cycle 3 of rev-vdW-DF2's simulation at 375 °C, on each nm². Only the largest amounts are given.", "doses": [{"dose": "Mo(PhEt)2", "gases_given_off_less_taken_up": {"H2(g)": 9.6, "Mo(PhEt)2(g)": -1.1, "cyclo[C(CCH)CHCHCHCHCH](g)": 0.32, "CO(g)": 0.036, "cyclo[C(CHCH2)CHCHCHCHCH](g)": 0.0051}, "left_after_its_purge": {"O*": 14, "C2*": 6.7, "C*": 0.79}}, {"dose": "O3", "gases_given_off_less_taken_up": {"O2(g)": 22000000, "O3(g)": -15000000, "CO2(g)": 14}, "left_after_its_purge": {"O*": 16}}, {"dose": "H2", "gases_given_off_less_taken_up": {"H2(g)": -1.2, "H2O(g)": 1.2}, "left_after_its_purge": {"O*": 14}}]}, "simulated_window_up_to_400_°C": {"rev-vdW-DF2": "350 to 400 °C", "r²SCAN+rVV10": "400 °C", "optB88-vdW": "375 to 400 °C", "RPBE": "none", "agreement": "The functionals disagree on whether there is one.", "rev-vdW-DF2, if every adsorbate crowds every other": "none", "what the precursor's own deposition leaves of each window if its carbon can also become graphite with no barrier": {"rev-vdW-DF2": "none", "r²SCAN+rVV10": "none", "optB88-vdW": "none"}, "caveat": "Within rev-vdW-DF2's window, a long dose of the precursor by itself favours solid C. It might go on decomposing on that solid, which the model can't show, so a real window may end far lower.", "solids_within_a_cycle": "At 375 °C rev-vdW-DF2 favours solid C after Mo(PhEt)2, by 0.50 eV an atom; and MoO2 after O3, by 1.67 eV an atom; and MoO2 after H2, by 0.14 eV an atom. The model keeps such atoms on top, for another dose to remove, so a real film may be less pure, or that solid.", "self-limited growth, without the window's other conditions": {"rev-vdW-DF2": "275 to 400 °C", "r²SCAN+rVV10": "275 to 400 °C", "optB88-vdW": "325 to 400 °C", "RPBE": "none"}}}